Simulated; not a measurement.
{"formula": "La5CoRe3O16", "space_group": "P-1", "property": "refractive index and optical absorption", "method": {"name": "r²SCAN+U by independent particles, moved to HSE06's gap, without excitons, local fields, phonons or spin–orbit coupling", "program": "dft", "known_error": "We have no test on magnets, and in our tests on 54 other crystals with direct gaps over 1.2 eV, it missed the refractive index measured below the gap by 3% on average."}, "notes": ["Spin–orbit coupling, which is left out, may change the gap and this spectrum.", "The onsets share the error of HSE06's gap. In our tests on 44 magnetic insulators of 3d metals, HSE06 missed the measured gap, mostly an edge of absorption, by 0.7 eV on average, and was usually too wide.", "Coordinates of k are in the reciprocal axes of the conventional cell.", "The remaining notes are on the crystal's structure and ground state.", "The magnetic orders were compared without spin–orbit coupling, which is strong on Re, and can change which is lowest.", "r²SCAN+U can choose the wrong magnetic order, or give one to a crystal that really has none."], "caution": "Some of these results are doubtful; see the notes after them.", "values": {"refractive_index_at_long_wavelengths": 2.41, "electronic_permittivity": 5.81, "refractive_index_at_589_nm": 2.65, "refractive_index_at_589_nm_by_polarisation": {"at 51° from b": 2.03, "at 42° from a": 2.93, "at 24° from c": 2.92}, "birefringence_at_long_wavelengths": 0.256, "birefringence_at_589_nm": 0.896, "abbe_number": null, "onset_of_direct_absorption_at_1_per_μm_eV": 1.58, "onset_above_band_gap_eV": 0.14, "onset_of_direct_absorption_at_10_per_μm_eV": 2.12, "direct_absorption_at_589_nm_per_μm": 8.1, "efficiency_of_an_ideal_solar_cell_0.5_μm_thick_by_direct_absorption_percent": 26.9}, "structure": {"cell": {"a": 5.644, "b": 5.649, "c": 10.184, "alpha": 93.53, "beta": 93.4, "gamma": 90.55}, "sites": [["La", "1a", 0, 0, 0], ["La", "2i", 0.0322, 0.5048, 0.7039], ["La", "2i", 0.4873, 0.9727, 0.3029], ["Co", "1h", 0.5, 0.5, 0.5], ["Re", "1b", 0, 0, 0.5], ["Re", "2i", 0.4448, 0.4436, 0.1046], ["O", "2i", 0.0708, 0.073, 0.6849], ["O", "2i", 0.1805, 0.2853, 0.4659], ["O", "2i", 0.2265, 0.2213, 0.1747], ["O", "2i", 0.229, 0.6956, 0.1341], ["O", "2i", 0.3018, 0.8084, 0.4973], ["O", "2i", 0.2968, 0.7648, 0.8659], ["O", "2i", 0.3104, 0.3055, 0.935], ["O", "2i", 0.4546, 0.4561, 0.7]], "relaxed_in": "r²SCAN+U (U = 2.3 eV on Co)", "starting_structure": "a measured one from the Crystallography Open Database"}, "ground_state": {"method": "r²SCAN+U", "program": "dft", "energy_above_hull_meV_per_atom": 12, "magnetic_order": "ferrimagnetic", "kind_of_order_is_decided_in_this_method": false}, "notes_on_the_results": {"notes": ["Every transition is moved up by 1.01 eV, which makes the least direct gap 1.48 eV, as in HSE06. The band gap in HSE06 is 1.44 eV, and without a phonon or the flip of a spin nothing is absorbed between the two.", "The transition across r²SCAN+U's least direct gap, at the zone-boundary point k = (0.5, 0.5, −0.5), is forbidden or nearly so: its Kane energy 2|p|²/m is under 0.01 eV. No transition at that point up to 3.0 eV higher has a mean Kane energy of 1 eV.", "Some polarisation reaches 1 per μm at 1.56 eV, and at 1.86 eV all of them do, a spread of 0.30 eV. The first polarisation lies at 48° from b and the last at 38° from a, 76° apart.", "Up to 8 eV, the mean ε₂, smoothed, has peaks of 1.4 at 2.1 eV, 3.2 at 2.9 eV and 6.2 at 5.3 eV.", "Light of 589 nm lies above the direct gap, so the index there is the real part of a complex one, which we haven't tested and which can change fast with the wavelength. The mean index doesn't rise from 656 nm to 486, where it is 2.68 and 2.62, so it has no Abbe number.", "Sunlight (AM1.5G) offers 31.3 mA/cm² above the band gap of 1.44 eV, of which a film 500 nm thick on a mirror, with no reflection at its front, absorbs 25.7. With only the radiative loss of a perfect absorber with that gap, a film's efficiency would be 26.9%. That is as uncertain as the absorption near the edge.", "The shift exceeds the gap that it corrects, so the strength of the absorption near the edge is uncertain. Where that absorption is strong, the index is uncertain too, even at long wavelengths. In a magnet one shift for all transitions is crude, and those within an ion's own shell, which colour many such crystals, are missing. If p, d or f levels of Re form a band edge, spin–orbit coupling mixes them, which can brighten a weak or forbidden transition, though not one that parity forbids, and can shrink the spread between polarisations. r²SCAN+U misplaces the f levels of La, so the transitions from or to them are unreliable.", "HSE06 can hold up moments and open a false gap in a compound of a 4d or 5d metal that is really a metal, as many ruthenates and molybdates are.", "The remaining notes are on the crystal's structure and ground state.", "The magnetic order is undecided, since the lowest states are too close to rank with confidence.", "The gap depends on the order: in r²SCAN+U and on the same k-points, another state, with opposed spins and no net moment, has a gap that is 0.06 eV wider.", "The crystal has moments on Re, which has no U, and in our tests on such compounds the gap in r²SCAN+U was typically a third of HSE06's."]}, "run_times": {"this_property": ["HSE06 single point with band energies (25 atoms, 24 k-points, bands at 6 k-points, spin-polarised): 3.1 min on 16 vCPUs (AMD EPYC).", "r²SCAN+U single point with independent-particle optics, 2 runs (25 atoms, 128 k-points, spin-polarised): 4.6 min (1 k-point for the optics, 109 empty bands) and 1.7 h (152 empty bands) on 16 vCPUs (AMD EPYC).", "Together these used 30 vCPU-hours."]}}